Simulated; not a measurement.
{"formula": "YbCuW2O8", "space_group": "P2/c", "property": "relaxed structure and formation energy", "method": {"name": "r²SCAN", "program": "dft", "known_error": "On oxides and halides in our tests, it missed measured formation enthalpies by 0.07 eV per atom and volumes by 1% on average."}, "notes": ["The values with spin–orbit coupling rest on a further run, with no atom moved and the spins started along c. All the others leave it out.", "The hull is built from a list of measured and predicted phases of these elements, in the same method. Most of those were relaxed by a learned potential and then loosely by DFT, which in a few left the potential's cell as it was.", "In our tests the cohesive energies of 22 transition metals missed by 0.4 eV per atom on average, and a compound carries its elements' errors in proportion.", "The states at the Fermi level are averaged over about 0.1 eV.", "A label such as O1 counts that element's sites, in the structure's order.", "The formation energy is relative to fcc Yb, fcc Cu, bcc W and O₂ molecules.", "Our list of phases has no other structure of this formula, so none was compared.", "r²SCAN binds trivalent Yb too weakly, by about 0.6 eV for each Yb atom beyond its usual error, and divalent YbCl₂ by 0.4, in our tests against measurement. It also puts Yb's filled 4f levels too high, which narrows the gap of a compound of divalent Yb or closes it. r²SCAN binds monovalent Cu in oxides too weakly against divalent Cu and the metal, by about 0.1 eV for each Cu atom in our test against measurement. So it makes Cu₂O unstable against CuO and Cu, though the real one is stable.", "r²SCAN can give a metal moments that are too large, or that the real one lacks, and can choose the wrong order."], "caution": "Some of these results are doubtful; see the notes after them.", "structure": {"cell": {"a": 4.956, "b": 5.938, "c": 10.873, "beta": 114.53}, "sites": [["Yb", "2e", 0, 0.1738, 0.25], ["Cu", "2f", 0.5, 0.7785, 0.25], ["W", "4g", 0.2391, 0.3246, 0.9868], ["O", "4g", 0.1567, 0.4103, 0.61], ["O", "4g", 0.2169, 0.1326, 0.1084], ["O", "4g", 0.2767, 0.1421, 0.8623], ["O", "4g", 0.345, 0.3898, 0.4033]], "relaxed_in": "r²SCAN", "before_relaxation": {"source": "a measured one from the Crystallography Open Database", "space_group": "P2/c", "cell": {"a": 5.008, "b": 5.824, "c": 10.872, "beta": 114.02}, "sites": [["Yb", "2e", 0, 0.1952, 0.25], ["Cu", "2f", 0.5, 0.7754, 0.25], ["W", "4g", 0.2369, 0.3202, 0.9859], ["O", "4g", 0.1454, 0.4175, 0.6125], ["O", "4g", 0.2102, 0.1328, 0.1137], ["O", "4g", 0.2698, 0.1233, 0.8655], ["O", "4g", 0.351, 0.3884, 0.4039]]}}, "values": {"formation_energy_eV_per_atom": -2.386, "energy_above_hull_meV_per_atom": 0, "cohesive_energy_eV_per_atom": 6.1, "band_gap_eV": 0.0, "states_at_fermi_level_per_eV_per_atom": 0.54, "unenhanced_sommerfeld_coefficient_mJ_per_K2_per_mol_of_atoms": 1.28, "density_g_per_cm3": 8.36, "volume_Å3_per_atom": 12.13, "magnetic_order": "ferromagnetic", "kind_of_order_is_decided_in_this_method": false, "net_moment_μB_per_formula_unit": 1.0, "formation_energy_with_spin_orbit_eV_per_atom": -2.385, "band_gap_with_spin_orbit_eV": 0.0, "states_at_fermi_level_with_spin_orbit_per_eV_per_atom": 0.55, "dimensions_of_bonding": 3, "is_polar": false, "nearest_neighbours_Å": {"W–O": 1.78, "Cu–O": 2.01, "Yb–O": 2.23}, "neighbours": {"Yb": "6 O (4 at 2.23 and 2 at 2.35 Å) [YbO₆ octahedron, angles 74 to 110°; 2 more O at 3.16 Å]", "Cu": "6 O (2 at 2.01, 2 at 2.08 and 2 at 2.64 Å) [CuO₆ octahedron, uneven bonds, angles 74 to 115°; 2 more O at 3.12 Å]", "W": "6 O at 1.78 to 2.21 Å [WO₆ octahedron, uneven bonds, angles 73 to 103°]", "O1": "2 W at 1.87 and 2.21 Å and 1 Cu at 2.08 Å", "O2": "1 W at 1.78 Å, 1 Yb at 2.23 Å and 1 Cu at 2.64 Å", "O3": "1 W at 1.80 Å, 1 Cu at 2.01 Å (W–O–Cu 125°) and 1 Yb at 2.35 Å", "O4": "2 W at 1.94 and 2.09 Å and 1 Yb at 2.23 Å"}, "shortest_distances_of_other_pairs_Å": {"W–W": 3.24, "Cu–W": 3.38, "Yb–Cu": 3.41, "Yb–W": 3.63}, "lowest_mixture_of_other_formulas": [{"formula": "WO3", "space_group": "Pbcn", "share_of_atoms": 0.5, "formation_energy_eV_per_atom": -2.313, "structure_is_from": "the Materials Project"}, {"formula": "Yb2WO6", "space_group": "P2/c", "share_of_atoms": 0.375, "formation_energy_eV_per_atom": -3.071, "structure_is_from": "the Materials Project"}, {"formula": "CuO", "space_group": "C2/c", "share_of_atoms": 0.083, "formation_energy_eV_per_atom": -0.771, "structure_is_from": "the Materials Project"}, {"formula": "Cu", "share_of_atoms": 0.042}], "energy_above_that_mixture_meV_per_atom": -14}, "measured": ["Measured at an unlisted temperature: a = 5.008 Å, b = 5.824 Å, c = 10.872 Å and β = 114.02° (Müller-Buschbaum and Krüger, Zeitschrift für anorganische und allgemeine Chemie, 1992; COD 2002528). The relaxed volume is 0.5% larger. In the measured cell, the relaxed fractional coordinates put every atom within 0.13 Å of its measured place.", "Measured: volume 12.07 Å³/atom (diffraction)."], "notes_on_the_results": {"notes": ["DFT reaches this structure both by itself and after a learned potential has taken the relaxation's first steps. No distortion of lower symmetry was looked for, except any that an order of spins or orbitals brings, so the crystal may be unstable against one.", "Another state ties with parallel spins, which are shown by convention.", "Through its 6 O, Yb shares edges with 2 Cu, and corners with 8 W. Through its 6 O, Cu shares edges with 2 Yb, and corners with 8 W. Through its 6 O, W shares edges with 2 W, and corners with 4 Yb and 4 Cu.", "The relaxed crystal is itself among the listed phases, one from the Materials Project, and the Materials Project or the COD lists a sample in its space group.", "The magnetic order is undecided, since the lowest states are too close to rank with confidence.", "Its Fermi level lies about 0.2 eV below a gap of about 1.3 eV, with 2 holes between them for every 24 atoms.", "With an open 4f shell on Yb, the crystal may really have a gap: in our tests r²SCAN left none in NaYbS₂, to which HSE06 gave 2.2 eV."]}, "run_times": {"relaxation_and_ground_state": ["The learned potential PET-MAD, first guess at the structure, which DFT may not use (24 atoms): 15 s on 4 vCPUs (Intel Xeon).", "r²SCAN single point, 2 runs (24 atoms, 36 k-points, spin-polarised): 3.2 to 6.6 min each on 4 vCPUs (AMD EPYC).", "r²SCAN single point, 20 runs: from 63 s (24 atoms, 96 k-points, spin-polarised, light settings) to 52 min (48 atoms, 48 k-points, spin-polarised, light settings) on 16 vCPUs (AMD EPYC), summing to 3.3 h.", "r²SCAN single point, 2 runs (48 atoms, spin-polarised): 12 min (48 k-points, light settings) and 26 min (192 k-points) on 32 vCPUs (AMD EPYC).", "r²SCAN relaxation, 5 runs (spin-polarised): from 3.8 min (24 atoms, 48 k-points, 7 steps) to 67 min (48 atoms, 192 k-points, 7 steps) on 16 vCPUs (AMD EPYC), summing to 1.9 h.", "r²SCAN relaxation (48 atoms, 192 k-points, spin-polarised, 8 steps): 85 min on 32 vCPUs (AMD EPYC).", "r²SCAN single point, with its SCF unconverged (48 atoms, 48 k-points, spin-polarised, light settings): 8.2 min on 16 vCPUs (AMD EPYC).", "r²SCAN relaxation, with its SCF unconverged (48 atoms, 192 k-points, spin-polarised): 25 min on 16 vCPUs (AMD EPYC).", "r²SCAN single point with band energies, 3 runs (24 atoms, 384 k-points, spin-polarised): from 5.8 min (bands at 40 k-points) to 9.3 min (bands at 240 k-points) on 16 vCPUs (AMD EPYC), summing to 21 min.", "r²SCAN single point with density of states (24 atoms, 72 k-points, 576-point k-mesh for the density of states, spin-polarised): 3.9 min on 16 vCPUs (AMD EPYC).", "r²SCAN+SOC single point with density of states (24 atoms, 72 k-points, 576-point k-mesh for the density of states): 62 min on 16 vCPUs (AMD EPYC).", "Together these used 183 vCPU-hours."]}}